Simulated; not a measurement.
{"property": "binding of a point defect to a dislocation", "host": "InP", "host_structure": "zinc-blende", "dislocation": "perfect 60° dislocation", "burgers_vector": "1/2⟨110⟩, 4.18 Å long", "line": "⟨110⟩", "glide_plane": "{111}", "core": "In core", "form": "glide set, with a 5/7 ring and a single period (rings as seen along the line)", "defect": "O in place of P", "series": ["Substitutes for P, and its vacancy, at the perfect 60° dislocation (In core) in InP, by defect", "O in place of P at the dislocations of InP, by dislocation"], "definition": "The defect's energy in the perfect crystal less that at its best place found at the core, each over the same cell without it, so that a positive value means attraction. The defect is defined by the atoms added and removed, and may take any shape. The main value has the Fermi level at the middle of each method's own gap, and on each side the charge that HSE06 makes stable there, among those found. The cores' own bands keep their filling.", "cell": "A periodic cell of 576 atoms, 16.7 Å long along the line, has two straight dislocations of opposite sign. Each lies 20 Å from the nearest other, and the cell was strained to cancel its mean stress, except along the line. They were begun undissociated, and the cell is too small for widely split partials. The two cores are chemically unlike, and can carry opposite charges, which shifts each one's electrostatic potential. One dislocation takes the defect.", "method": "Plane-wave PAW DFT in our DFT code, at 0 K, with no vibrations or spin–orbit coupling. Every run has a cutoff of 330 eV (the middle of its fade, and below the program's default for many elements) and Gaussian smearing of 0.01 eV. r²SCAN relaxed the structures, at its own lattice. The values in HSE06 and a dielectric-dependent r²SCAN hybrid (10.3% exact exchange, which is 1/ε∞ in r²SCAN) are single points on those. Each supercell's energy follows our DFT code's search for lower electronic states, magnetic ones included. The reference is a perfect supercell of 576 atoms with the same length along the line. Forces are under 0.02 eV/Å, at the k-point (¼, ¼, ¼). Charged cells have Kumagai and Oba's correction, with r²SCAN's static permittivity (a mean of 12.7), and the two cells are aligned by the potential at the atoms farthest from the cores. A charge counts only where our own test finds its carriers bound to the defect, and not spread through the cell or along a core. A carrier that only a hybrid's own relaxation would trap is missed.", "search": "At the core the learned potential PET-MAD made 57 relaxations, from unlike sites and from random leaps. At each charge of the main search another learned potential relaxed 37 starts. DFT relaxed 26 structures: the lowest of those and some sites picked for their strain or bonding, and at other charges its own lowest and some with a bond opened. The perfect crystal was searched likewise, with 8 in DFT.", "known_errors": "This kind of calculation missed its small check against measurements. In Si, r²SCAN binds neutral O 44% and neutral B 90% more strongly than measured, and neutral Au 53% more weakly, though measurements average over sites. A weaker check of sites, mostly against images of nitride alloys, passed with 9 of 10: in eight cases in GaN, AlN and diamond (four from one experiment) r²SCAN puts the solute on the observed side of the core, as its size alone would, and in GaN it picks the dislocation that gathers more Al, but not the one that gathers more Mg. Binding energies in other hosts, and the charge levels, are unchecked. In 15 repeats, a cell with 1.8 times the atoms changed r²SCAN's binding by 0.025 eV (3%) on average, and by up to 0.08 eV (20%) for a charged dopant in GaAs. In 5, a longer line changed it by 0.016 eV (1%) on average. In 29 random cases, two searches from different seeds, one twice as wide and neither with exchanges of atoms, gave main values within 0.05 eV in 25. For a vacancy and an interstitial in SiC they differed by 0.6 and 0.7 eV (19 and 66%). In 6 cases the energy at some charge differed by over 0.1 eV, so the other charges and the levels are less sure. On 67 bindings in 14 semiconductors, r²SCAN in VASP differed by 0.024 eV (2%) on average, and at most by 0.18 eV (43%), for Cu in InP. That leaves out five in which VASP ended in another spin state, and those in which it gave no value. In 58 tests of r²SCAN, PBEsol and RPBE on small cells, these settings gave forces within 0.5% of those at 600 eV with the default cores.", "doubts": ["A charged defect's binding here includes the electrostatic potential of a charged line, which depends on the distance to the other core, and in a real crystal on its screening."], "charge": {"at_the_core": 1, "in_the_perfect_crystal": 1}, "binding_energy_eV": {"r²SCAN": 0.75, "HSE06": 0.79, "dielectric-dependent r²SCAN hybrid": 0.78}, "agreement": "All find attraction. They span 0.04 eV, or 5% of their mean size.", "by_charge": {"+1": {"r²SCAN at the core": "4 In at 2.28–2.31 Å, 0.0 μB", "r²SCAN in the perfect crystal": "4 In at 2.35–2.36 Å, 0.0 μB", "binding_eV": {"r²SCAN": 0.75, "HSE06": 0.79}}, "0": {"r²SCAN at the core": "4 In at 2.23–2.35 Å, 1.0 μB", "r²SCAN in the perfect crystal": "4 In at 2.30–2.31 Å, 1.0 μB", "binding_eV": {"r²SCAN": 1.1, "HSE06": 1.13}}, "−1": {"r²SCAN at the core": "4 In at 2.16–2.51 Å, 0.0 μB", "r²SCAN in the perfect crystal": "4 In at 2.27 Å, 0.0 μB, and metastable, as freeing carriers to a band gains 0.11 eV"}, "−2": {"r²SCAN at the core": "3 In at 2.07–2.19 Å, 1.0 μB, but not stable while the clean core is neutral, so the core itself may hold these carriers", "r²SCAN in the perfect crystal": "not calculated"}, "−3": {"r²SCAN at the core": "3 In at 2.06–2.25 Å, 0.0 μB, but not stable while the clean core is neutral, so the core itself may hold these carriers", "r²SCAN in the perfect crystal": "leaves electrons in a band"}}, "charge_levels": {"about": "Transitions between the charges that count, in eV above the perfect crystal's valence edge, so with no shallow, hydrogen-like ones. HSE06 has only the charges that r²SCAN makes stable in or near its gap, at the core or in the crystal. The core's are given only within the window in which the clean core stays neutral, as judged by the clean array's bands and by opening or forming a bond to trap two carriers, with like trials of one.", "r²SCAN": {"crystal's_gap": 1.03, "in_the_perfect_crystal": {"+1/0": 0.87}, "window": [0.22, 0.89], "at_the_core": {"+1/0": 0.52, "0/−1": 0.7}, "binding_eV_with_the_Fermi_level_at_the_window's_ends": [0.75, 1.28]}, "HSE06": {"crystal's_gap": 1.36, "in_the_perfect_crystal": {"+1/0": 1.14}, "window": [0.24, 1.2], "at_the_core": {"+1/0": 0.81, "0/−1": 0.93}, "binding_eV_with_the_Fermi_level_at_the_window's_ends": [0.79, 1.4]}}, "by_place": {"about": "r²SCAN's binding at each unlike place that it relaxed, with the charge +1 there and in the perfect crystal.", "columns": ["x from the core's middle (Å)", "y", "the clean site's volume (% over the crystal's)", "nearest atoms", "binding (eV)"], "rows": [[-0.4, 3.6, -4.7, "4 In at 2.28–2.31 Å", 0.75], [3.1, 3.5, -4.0, "4 In at 2.27–2.35 Å", 0.65], [3.9, 0.4, 0.2, "3 In at 2.13–2.18 Å", 0.54], [-2.4, 0.5, 0.7, "3 In at 2.12–2.19 Å", 0.35], [0.1, 3.1, -4.7, "3 In at 2.10–2.19 Å", 0.15], [-10.0, 10.1, -0.1, "4 In at 2.33–2.36 Å", 0.0, "between the dislocations"], [-0.7, -3.7, 14.2, "3 In at 2.18–2.24 Å", -0.24]]}, "structures_in_r²SCAN": {"about": "Of the main states. Atoms are given in Å from the guest, with z along the line, and at the core y normal to {111}. The crystal's nearest neighbours are 2.56 Å apart. A Löwdin charge depends on its basis, and suits only a comparison of the two places.", "clean_core": {"period_ang": 4.18, "in_8.35_ang_of_line": {"rings_of_3_4_5_or_7_atoms": {"5": 2, "7": 6}, "atoms_without_their_four_usual_neighbours": {"In bonded to 1 In and 2 P": 2, "In bonded to 1 In and 3 P": 2}}, "shortest_and_longest_bonds_ang": {"In–P": [2.48, 2.73], "In–In": [2.75, 2.75]}, "least_and_greatest_bond_angle_deg": [92, 144]}, "at_the_core": {"ang_from_the_core's_middle": 3.6, "side": "the extra half-plane's (compressed)", "clean_site's_Voronoi_volume_percent_over_the_crystal's": -4.7, "clean_site's_neighbours": {"In": 4}, "electron's_potential_energy_at_the_clean_site_over_the_far_atoms'_eV": 0.09, "nearest_atoms": "4 In at 2.28–2.31 Å", "ang_off_its_site": 0.23, "host_atoms_that_moved_over_0.3_bonds": 0, "Lowdin_charge_e": -0.72, "moment_added_to_the_cell_muB": 0.0, "charge_correction_eV": 0.06, "atoms": ["O 0.00 0.00 0.00", "In 0.35 -2.18 0.54", "In -1.04 0.66 -1.93", "In 2.18 0.71 -0.22", "In -1.11 0.68 1.91", "P -3.33 -0.36 -1.83", "P 3.40 -0.14 1.80", "P 2.28 3.20 -0.18", "P -1.20 3.17 2.03", "P -1.19 3.16 -2.06", "P 0.02 -0.24 3.99", "P -1.69 -3.66 0.46", "P -3.38 -0.35 2.22", "P 3.36 -0.22 -2.28", "P -0.01 -0.18 -4.15", "In 0.29 -2.55 -3.32", "In 2.96 -2.62 1.52", "In -3.03 -2.90 -1.64"]}, "in_the_perfect_crystal": {"nearest_atoms": "4 In at 2.35–2.36 Å", "ang_off_its_site": 0.0, "host_atoms_that_moved_over_0.3_bonds": 0, "Lowdin_charge_e": -0.72, "moment_added_to_the_cell_muB": 0.0, "charge_correction_eV": 0.06, "atoms": ["O 0.00 0.00 0.00", "In 0.00 -2.35 0.00", "In 2.22 0.78 0.00", "In -1.11 0.78 -1.93", "In -1.11 0.78 1.93", "P 1.18 -3.32 -2.06", "P -1.17 3.34 -2.03", "P 1.18 -3.32 2.06", "P -3.54 -0.01 -2.03", "P 3.53 -0.01 -2.06", "P 3.53 -0.01 2.06", "P -1.17 3.34 2.03", "P -3.54 -0.01 2.03", "P 2.35 3.35 0.00", "P -2.37 -3.33 0.00", "P 0.01 -0.01 -4.10", "P 0.01 -0.01 4.10"]}}, "run_times": ["r²SCAN relaxation of the host alone in the dipole's cell, with a search for lower electronic states, in our DFT code (576 atoms): 53 s on one H200.", "a search of a defect's sites and shapes, with the learned potential PET-MAD, 2 runs (576 atoms): 257 to 382 s each on 16 vCPUs (AMD EPYC).", "r²SCAN relaxation of the defect in the dipole's cell, with a search for lower electronic states, in our DFT code, 26 runs (576 atoms): 52 to 237 s each on one H100.", "relaxations with a learned potential, and not DFT, 9 runs (576 atoms): 4 to 10 s each on one shared H100.", "r²SCAN relaxation of the host after the guest has left, in the dipole's cell, with a search for lower electronic states, in our DFT code, 6 runs (576 atoms): 57 to 69 s each on one H100.", "HSE06 single point of the defect in the dipole's cell, with a search for lower electronic states, in our DFT code, 3 runs (576 atoms): 129 to 134 s each on one H100.", "HSE06 single point of the host alone in the dipole's cell, with a search for lower electronic states, in our DFT code (576 atoms): 116 s on one H100.", "r²SCAN relaxation of carriers that the clean core traps, in the dipole's cell, with a search for lower electronic states, in our DFT code, 6 runs (576 atoms): 145 to 476 s each on one H100.", "HSE06 single point of carriers that the clean core traps, in the dipole's cell, with a search for lower electronic states, in our DFT code, 3 runs (576 atoms): 125 to 128 s each on one H100.", "dielectric-dependent r²SCAN hybrid single point of the defect in the dipole's cell, with a search for lower electronic states, in our DFT code (576 atoms): 159 s on one H100.", "dielectric-dependent r²SCAN hybrid single point of the host alone in the dipole's cell, with a search for lower electronic states, in our DFT code (576 atoms): 153 s on one H100.", "r²SCAN relaxation of the host alone in the perfect supercell, with a search for lower electronic states, in our DFT code (576 atoms): 46 s on one H100.", "r²SCAN relaxation of the defect in the perfect supercell, with a search for lower electronic states, in our DFT code, 8 runs (576 atoms): 48 to 127 s each on one H100.", "HSE06 single point of the defect in the perfect supercell, with a search for lower electronic states, in our DFT code, 3 runs (576 atoms): 133 to 138 s each on one H100.", "HSE06 single point of the host alone in the perfect supercell, with a search for lower electronic states, in our DFT code (576 atoms): 111 s on one H200.", "dielectric-dependent r²SCAN hybrid single point of the defect in the perfect supercell, with a search for lower electronic states, in our DFT code (576 atoms): 166 s on one H100.", "dielectric-dependent r²SCAN hybrid single point of the host alone in the perfect supercell, with a search for lower electronic states, in our DFT code (576 atoms): 148 s on one H200."]}